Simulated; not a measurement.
{"formula": "Ca3BiN", "space_group": "P6_3/mmc", "property": "band gap", "method": {"name": "HSE06, without phonons or spin–orbit coupling, but for the values that name the coupling", "program": "dft", "known_error": "In our tests on 56 compounds of Tl, Pb or Bi, HSE06 without spin–orbit coupling missed the measured gap by 0.5 eV on average, and was usually too wide."}, "notes": ["The change that spin–orbit coupling makes to the gap is from HSE06 made self-consistent with it.", "In our tests on 16 gaps under 4 eV, HSE06 with the coupling was 0.2 eV narrower than measured on average, and it can be 1 eV narrower in an ionic crystal."], "structure": {"cell": {"a": 6.89, "c": 5.968}, "sites": [["Ca", "6h", 0.8486, 0.6972, 0.25], ["Bi", "2c", "1/3", "2/3", 0.25], ["N", "2a", 0, 0, 0]], "relaxed_in": "r²SCAN+rVV10", "starting_structure": "a calculated one from the Alexandria database"}, "values": {"band_gap_eV": 0.93, "gap_type": "direct", "valence_top_at": "Γ", "conduction_bottom_at": "Γ", "least_direct_gap_eV": 0.93, "band_gap_with_spin_orbit_eV": 0.62, "least_direct_gap_with_spin_orbit_eV": 0.62}, "ground_state": {"method": "r²SCAN+rVV10", "program": "dft", "energy_above_hull_meV_per_atom": 58, "band_gap_eV": 0.84, "band_gap_with_spin_orbit_eV": 0.63, "magnetic_order": "none"}, "notes_on_the_results": {"notes": ["The coupling changes the ground state's gap by at most a third, and on average narrows its direct gaps by under a third of the least one, so the bands are taken not to be inverted by it.", "The remaining notes are on the crystal's structure and ground state.", "The crystal lies 58 meV per atom above another structure of this formula, a measured one (COD 1527230) in space group Pm-3m."]}, "run_times": {"this_property": ["HSE06 single point with band energies (10 atoms, 80 k-points, bands at 1 k-point): 17 s on 16 vCPUs (AMD EPYC).", "HSE06+SOC single point (10 atoms, 80 k-points): 1.8 min on 16 vCPUs (AMD EPYC).", "Together these used 33 vCPU-minutes."]}}